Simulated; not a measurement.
{"formula": "CsGeICl2", "space_group": "Cm", "property": "relaxed structure and formation energy", "method": {"name": "r²SCAN+rVV10", "program": "dft"}, "notes": ["The values with spin–orbit coupling rest on a further run, with no atom moved. All the others leave it out.", "The hull is built from a list of measured and predicted phases of these elements, in the same method. Most of those were relaxed by a learned potential and then loosely by DFT, which in a few left the potential's cell as it was.", "The formation energy is relative to bcc Cs, diamond Ge, solid I₂ and Cl₂ molecules.", "Our list of phases has no other structure of this formula, so none was compared."], "caution": "Some of these results are doubtful; see the notes after them.", "structure": {"cell": {"a": 7.78, "b": 7.741, "c": 5.888, "beta": 90.72}, "sites": [["Cs", "2a", 0, 0, 0], ["Ge", "2a", 0.4579, 0, 0.5459], ["I", "2a", 0.5026, 0, 0.0504], ["Cl", "4b", 0.2549, 0.2238, 0.5463]], "relaxed_in": "r²SCAN+rVV10", "before_relaxation": {"source": "a calculated one, made by putting other elements into a structure from the Materials Project or the Crystallography Open Database and relaxing it with the learned potential PET-OMat", "space_group": "Cm", "cell": {"a": 8.087, "b": 8.077, "c": 6.19, "beta": 92.18}, "sites": [["Cs", "2a", 0, 0, 0], ["Ge", "2a", 0.4547, 0, 0.6175], ["I", "2a", 0.506, 0, 0.0821], ["Cl", "4b", 0.2594, 0.2171, 0.6099]]}}, "values": {"formation_energy_eV_per_atom": -1.357, "energy_above_hull_meV_per_atom": 20, "cohesive_energy_eV_per_atom": 3.14, "band_gap_eV": 1.05, "gap_is_direct": true, "least_direct_gap_eV": 1.05, "density_g_per_cm3": 3.78, "volume_Å3_per_atom": 35.46, "magnetic_order": "none", "formation_energy_with_spin_orbit_eV_per_atom": -1.352, "band_gap_with_spin_orbit_eV": 1.01, "least_direct_gap_with_spin_orbit_eV": 1.01, "dimensions_of_bonding": 3, "is_polar": true, "nearest_neighbours_Å": {"Ge–Cl": 2.34, "Ge–I": 2.94, "Cs–Cl": 3.77}, "neighbours": {"Cs": "8 Cl at 3.77 to 4.33 Å and 4 I (3 at 3.88 and 1 at 3.92 Å) [CsCl₈I₄ cuboctahedron]", "Ge": "2 Cl at 2.34 Å (95° apart) and 2 I at 2.94 and 2.99 Å [GeCl₂I₂, with angles of 94, 95 and 167°]", "I": "2 Ge at 2.94 and 2.99 Å (167° apart) and 4 Cs (3 at 3.88 and 1 at 3.92 Å)", "Cl": "1 Ge at 2.34 Å and 4 Cs at 3.77 to 4.33 Å"}, "lowest_mixture_of_other_formulas": [{"formula": "CsGeCl3", "space_group": "R3m", "share_of_atoms": 0.667, "formation_energy_eV_per_atom": -1.599, "structure_is_from": "the Materials Project"}, {"formula": "CsGeI3", "space_group": "R3m", "share_of_atoms": 0.333, "formation_energy_eV_per_atom": -0.933, "structure_is_from": "the Materials Project"}], "energy_above_that_mixture_meV_per_atom": 20}, "notes_on_the_results": {"notes": ["DFT reaches this structure both by itself and after a learned potential has taken the relaxation's first steps. No distortion of lower symmetry was looked for, except any that an order of spins or orbitals brings, so the crystal may be unstable against one.", "The crystal's relaxation moved far from the starting structure.", "Through its 2 I and 2 Cl, Ge shares corners with 2 Ge (Ge–I–Ge 167°). That count leaves out Cs.", "The crystal's strongest bonds, judged by their lengths, formed layers before its relaxation, and now form a three-dimensional network. A bond that joins them, Ge–I, has shortened from 3.36 to 2.94 Å.", "No moments survive from a start with parallel spins.", "The band gap is direct, at the zone-boundary point k = (1, 0, −0.5). Here k is in the reciprocal axes of the conventional cell.", "At its size, the gap in r²SCAN+rVV10 is typically 20 to 40% too narrow, by our tests, and can be under half the real one."], "on_the_method": {"known_error": "On compounds with a large volume per atom in our tests, it missed measured formation enthalpies by 0.06 eV per atom and volumes by 1.7% on average. Its competing phases and elements may have used any of our builds. Put on one zero, their energies agreed within 0.13 meV per atom in nine of ten, but about one magnetic run in fifty ended in another state."}}, "run_times": {"relaxation_and_ground_state": ["The learned potential PET-MAD, first guess at the structure, which DFT may not use (5 atoms): 15 s on 4 vCPUs (AMD EPYC).", "r²SCAN+rVV10 single point, 3 runs (5 atoms): from 7 s (32 k-points) to 35 s (48 k-points, spin-polarised) on 4 vCPUs (Intel Xeon), summing to 62 s.", "r²SCAN+rVV10 relaxation, 2 runs (5 atoms): 35 s (48 k-points, 10 steps) and 39 s (32 k-points, 7 steps) on 4 vCPUs (Intel Xeon).", "r²SCAN+rVV10 relaxation (5 atoms, 200 k-points, 6 steps): 14 s on 16 vCPUs (Intel Xeon).", "r²SCAN+rVV10 single point with band energies, 2 runs (5 atoms, 54 k-points): 9 s (bands at 5 k-points) and 43 s (bands at 91 k-points) on 4 vCPUs (Intel Xeon).", "r²SCAN+rVV10+SOC single point with band energies (5 atoms, 32 k-points, bands at 9 k-points): 18 s on 4 vCPUs (Intel Xeon).", "Together these used 18 vCPU-minutes."]}}